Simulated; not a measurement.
{"formula": "NaV(SO4)2", "space_group": "C2/m", "property": "electric field gradients and quadrupole couplings", "method": {"name": "r²SCAN+U (U = 1 eV on V)", "program": "dft", "known_error": "In our tests on 74 crystals, none a known magnet or with a U, 83 quadrupole couplings lay typically 10% from the measured ones, but small ones can be far off, and in four salts with nearly degenerate d orbitals Fe's Mössbauer splittings were mostly 1.6 to 3 times too large."}, "notes": ["The gradients are for atoms at rest. Vzz is the tensor's principal value of largest size. A coupling is the size of eQVzz/h, for the isotope's tabulated quadrupole moment Q (Stone, IAEA, INDC(NDS)-0833, 2021). A site's number counts its element's sites in the structure's order.", "The gradients are those of the magnetic state, whose order, uneven filling of the orbitals or slight distortion can give a site a gradient or an asymmetry that the structure's symmetry forbids. Where it makes a site's atoms differ, the largest is given. An NQR line leaves out the hyperfine field of that order, which would split it.", "The remaining notes are on the crystal's structure and ground state.", "In our tests on oxides, the gap in r²SCAN with a U missed measured ones by 0.5 eV on average, and was about as often too wide as too narrow.", "r²SCAN+U can choose the wrong magnetic order, or give one to a crystal that really has none."], "caution": "Some of these results are doubtful; see the notes after them.", "structure": {"cell": {"a": 8.081, "b": 5.177, "c": 7.074, "beta": 90.33}, "sites": [["Na", "2a", 0, 0, 0], ["V", "2c", 0, 0, 0.5], ["S", "4i", 0.3588, 0, 0.7214], ["O", "4i", 0.2427, 0, 0.5603], ["O", "4i", 0.2816, 0, 0.9041], ["O", "8j", 0.0313, 0.2667, 0.2965]], "relaxed_in": "r²SCAN+U (U = 1 eV on V)", "starting_structure": "a measured one from the Crystallography Open Database"}, "values": {"sites": {"Na": {"Vzz_1e21_V_per_m2": -0.97, "asymmetry": 0.63, "Vzz_axis": "at 17° to its shortest bond (to O)", "isotope": "23Na", "quadrupole_coupling_size_MHz": 2.43, "highest_NQR_line_MHz": 1.29}, "V": {"Vzz_1e21_V_per_m2": 7.4, "asymmetry": 0.91, "isotope": "51V", "quadrupole_coupling_size_MHz": 9.31, "highest_NQR_line_MHz": 1.82}, "S": {"Vzz_1e21_V_per_m2": -3.08, "asymmetry": 0.06, "isotope": "33S", "quadrupole_coupling_size_MHz": 5.17, "highest_NQR_line_MHz": 2.59}, "O1": {"Vzz_1e21_V_per_m2": 14.4, "asymmetry": 0.23, "isotope": "17O", "quadrupole_coupling_size_MHz": 8.91, "highest_NQR_line_MHz": 2.65}, "O2": {"Vzz_1e21_V_per_m2": 12.6, "asymmetry": 0.11, "isotope": "17O", "quadrupole_coupling_size_MHz": 7.79, "highest_NQR_line_MHz": 2.33}, "O3": {"Vzz_1e21_V_per_m2": 14.1, "asymmetry": 0.13, "isotope": "17O", "quadrupole_coupling_size_MHz": 8.75, "highest_NQR_line_MHz": 2.61}}}, "ground_state": {"method": "r²SCAN+U", "program": "dft", "energy_above_hull_meV_per_atom": 0, "magnetic_order": "antiferromagnetic", "kind_of_order_is_decided_in_this_method": false}, "notes_on_the_results": {"notes": ["Where the asymmetry is near 1, Vzz's sign and axis say little.", "The remaining notes are on the crystal's structure and ground state.", "The magnetic order is undecided, since the lowest states are too close to rank with confidence.", "The gap depends on the order: in r²SCAN+U and on the same k-points, another state, with a net moment of 2.0 μB per formula unit, has a gap that is 0.36 eV narrower.", "The electrons with a U may settle in several states, and this is the lowest that a search found in this cell."]}, "run_times": {"this_property": ["r²SCAN+U single point with electric field gradients (24 atoms, 144 k-points, spin-polarised): 26 s on 16 vCPUs (AMD EPYC)."]}}